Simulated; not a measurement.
{"formula": "Ca2AgSbO6", "space_group": "P2_1/m", "property": "orbital make-up of the electronic states", "method": {"name": "r²SCAN, with Löwdin's projections of the states", "program": "our DFT code", "known_error": "In our tests on 61 crystals, our DFT code and VASP agreed within 0.05 eV on a centre and 1 point on a share nine times in ten, but another choice of orbitals often changes a share by 10 to 60% of itself, and typically moves a centre by 0.1 eV, or by 0.3 for an early metal's d and 0.7 for a metal's p."}, "notes": ["Our DFT code projects the states on free atoms' orbitals, made orthogonal by Löwdin's method, and our own script averages over energy, so counts and shares are approximate.", "A shell's centre is the mean energy of the middle 80% of its filled states, over all its element's atoms, and its marks are the means around their 10% and 90% points. Its count includes its share of the bonds, so a formally empty shell has one too.", "What a shell has below the lowest energy that is counted, as in the 2s bands of N, O and F, is left out, so its count can be short.", "Energies are from the valence-band top, and states are counted down to −12 eV, or −17 for Sb 5s. A shell may have gaps between its marks, so its centre is a mean and needn't be a level. Weight in a distant band can pull a mark far out, and the centre too.", "The shares of the highest filled and the lowest empty state are means over any states that are degenerate with them. Those within 0.3 eV can differ, since a flatter band nearby can outweigh that state.", "The rest of the states lies in shells that aren't named, such as most elements' outer s, or in no orbital, as between the atoms. Most metals' empty p shells aren't projected on, so their neighbours' counts and shares take in part of that weight.", "The empty d shell of Ca is projected on for the shares, and not for the counts.", "The d shell of Ca is wide enough to take in part of the neighbours' states, so its weight in the filled states can be too high.", "These states are calculated without spin–orbit coupling, which would split Sb 5p.", "The remaining notes are on the crystal's structure and ground state.", "In our tests on oxides and fluorides of Cu or Ag that is beyond divalent, the gap in r²SCAN was typically 45 to 65% narrower than HSE06's, which may itself be too wide."], "structure": {"cell": {"a": 5.706, "b": 7.594, "c": 6.05, "beta": 102.91}, "sites": [["Ag", "2a", 0, 0, 0], ["Ca", "2e", 0.0303, 0.25, 0.5776], ["Ca", "2e", 0.5439, 0.25, 0.0445], ["Sb", "2d", 0.5, 0, 0.5], ["O", "2e", 0.5933, 0.25, 0.4437], ["O", "2e", 0.9034, 0.25, 0.9299], ["O", "4f", 0.157, 0.0415, 0.3294], ["O", "4f", 0.3776, 0.0536, 0.7668]], "relaxed_in": "r²SCAN", "starting_structure": "a calculated one from the Materials Project"}, "values": {"filled_shells": {"Ag 4d": {"electrons_per_atom": 9.1, "centre_eV": -3.88, "lower_mark_eV": -5.7, "upper_mark_eV": -1.1}, "Sb 5s": {"electrons_per_atom": 0.7, "centre_eV": -7.47, "lower_mark_eV": -8.8, "upper_mark_eV": -4.7}, "Sb 5p": {"electrons_per_atom": 1.1, "centre_eV": -4.08, "lower_mark_eV": -5.9, "upper_mark_eV": -2.1}, "O 2p": {"electrons_per_atom": 5.1, "centre_eV": -1.82, "lower_mark_eV": -5.0, "upper_mark_eV": -0.3}}, "shares_within_0.3_eV_of_the_valence_band_top_percent": {"O 2p": 91, "Ag 4d": 5, "Ca 3d": 2, "the rest": 2}, "shares_within_0.3_eV_of_the_conduction_band_bottom_percent": {"O 2p": 60, "Ag 4d": 32, "Ca 3d": 2, "the rest": 6}, "shares_of_the_highest_filled_state_percent": {"O 2p": 82, "Ag 4d": 14, "Ca 3d": 1, "the rest": 3}, "shares_of_the_lowest_empty_state_percent": {"O 2p": 57, "Ag 4d": 33, "Ca 3d": 2, "Sb 5p": 1, "the rest": 7}}, "ground_state": {"method": "r²SCAN", "program": "our DFT code", "energy_above_hull_meV_per_atom": 51, "magnetic_order": "none"}, "run_times": {"this_property": ["Our DFT code, r²SCAN single point with density of states, 2 runs (20 atoms, 120 k-points, 800-point k-mesh for the density of states): 47 to 48 s each on 16 vCPUs (AMD EPYC).", "Of these, the runs added for the analysis of the shells (methods run: r²SCAN) used 13 vCPU-minutes.", "Of these, the runs added for the analysis of the band edges (methods run: r²SCAN) used 13 vCPU-minutes.", "A calculation may also rest on runs that weren't added for it."]}}